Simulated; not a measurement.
{"formula": "Rb2KTlF4", "space_group": "P2/m", "property": "orbital make-up of the electronic states", "method": {"name": "r²SCAN, with Löwdin's projections of the states", "program": "our DFT code", "known_error": "In our tests on 61 crystals, our DFT code and VASP agreed within 0.05 eV on a centre and 1 point on a share nine times in ten, but another choice of orbitals often changes a share by 10 to 60% of itself, and typically moves a centre by 0.1 eV, or by 0.3 for an early metal's d and 0.7 for a metal's p."}, "notes": ["Our DFT code projects the states on free atoms' orbitals, made orthogonal by Löwdin's method, and our own script averages over energy, so counts and shares are approximate.", "A shell's centre is the mean energy of the middle 80% of its filled states, over all its element's atoms, and its marks are the means around their 10% and 90% points. Its count includes its share of the bonds, so a formally empty shell has one too.", "What a shell has below the lowest energy that is counted, as in the 2s bands of N, O and F, is left out, so its count can be short.", "Energies are from the valence-band top, and states are counted down to −12 eV, or −17 for Rb 4p, K 3p and Tl 6s. A shell may have gaps between its marks, so its centre is a mean and needn't be a level. Weight in a distant band can pull a mark far out, and the centre too.", "The shares of the highest filled and the lowest empty state are means over any states that are degenerate with them. Those within 0.3 eV can differ, since a flatter band nearby can outweigh that state.", "The rest of the states lies in shells that aren't named, such as most elements' outer s, or in no orbital, as between the atoms. Most metals' empty p shells aren't projected on, so their neighbours' counts and shares take in part of that weight.", "These states are calculated without spin–orbit coupling, which would split Rb 4p and Tl 6p.", "The remaining notes are on the crystal's structure and ground state.", "Without spin–orbit coupling, the gap in r²SCAN of a halide of Tl or Pb is typically about 10% too narrow.", "With spin–orbit coupling a gap in r²SCAN is usually too narrow, so it needn't be nearer the real one than the gap without."], "values": {"filled_shells": {"Rb 4p": {"electrons_per_atom": 6.0, "centre_eV": -8.86, "lower_mark_eV": -9.2, "upper_mark_eV": -8.6}, "K 3p": {"electrons_per_atom": 6.0, "centre_eV": -11.42, "lower_mark_eV": -11.5, "upper_mark_eV": -11.3}, "Tl 6s": {"electrons_per_atom": 1.8, "centre_eV": -2.61, "lower_mark_eV": -4.2, "upper_mark_eV": -0.1}, "Tl 6p": {"electrons_per_atom": 0.5, "centre_eV": -2.44, "lower_mark_eV": -6.5, "upper_mark_eV": -2.0}, "F 2p": {"electrons_per_atom": 5.8, "centre_eV": -1.98, "lower_mark_eV": -2.6, "upper_mark_eV": -1.5}}, "shares_within_0.3_eV_of_the_valence_band_top_percent": {"F 2p": 56, "Tl 6s": 41, "Tl 6p": 1, "the rest": 3}, "shares_within_0.3_eV_of_the_conduction_band_bottom_percent": {"Tl 6p": 72, "F 2p": 9, "the rest": 18}, "shares_of_the_highest_filled_state_percent": {"F 2p": 55, "Tl 6s": 43, "the rest": 1}, "shares_of_the_lowest_empty_state_percent": {"Tl 6p": 58, "F 2p": 5, "the rest": 37}}, "structure": {"cell": {"a": 6.788, "b": 3.914, "c": 6.791, "beta": 109.27}, "sites": [["Rb", "1a", 0, 0, 0], ["Rb", "1f", 0, 0.5, 0.5], ["K", "1e", 0.5, 0.5, 0], ["Tl", "1g", 0.5, 0, 0.5], ["F", "2m", 0.2606, 0, 0.7592], ["F", "2n", 0.2554, 0.5, 0.2445]], "relaxed_in": "r²SCAN", "starting_structure": "a calculated one from the Alexandria database"}, "ground_state": {"method": "r²SCAN", "program": "our DFT code", "energy_above_hull_meV_per_atom": 17, "magnetic_order": "none"}, "notes_on_the_results": {"notes": ["The highest energy at which Rb 4p holds most of the states is −8.50 eV, and the next band begins 4.15 eV above that. The highest energy at which K 3p holds most of the states is −11.30 eV, and the next band begins 1.85 eV above that."]}, "run_times": {"this_property": ["Our DFT code, r²SCAN single point with density of states (8 atoms, 112 k-points, 1,134-point k-mesh for the density of states): 22 s on 16 vCPUs (Intel Xeon)."]}}